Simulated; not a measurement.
{"formula": "TbPaGe2O8", "space_group": "I-4m2", "property": "Bader charges", "method": {"name": "r²SCAN, with Bader's analysis of the density", "program": "our DFT code", "known_error": "In our tests on ten compounds of lanthanides with 4f in the core, our DFT code's charge on the lanthanide was 0.03 to 0.08 e higher than VASP's, and no other element's differed by more."}, "notes": ["A Bader charge is not an oxidation state: in a salt it's usually smaller, and in an alloy it also counts how the atoms share the space.", "Our own script averages the atoms' charges, and gives any maximum of the density on a bond between two like atoms of a non-metal or metalloid to those atoms.", "The values leave out spin–orbit coupling.", "The remaining notes are on the crystal's structure and ground state.", "Few compounds of Pa have been made, so a missing competing phase is likelier than usual.", "Tb is calculated as trivalent, with its 4f electrons held in the core, so their moment and levels are left out. Its PAW file is pslibrary's, regenerated with an added f projector that was set by agreement with VASP.", "Tb's filled 4f level can really lie above the anions' bands, and narrow the gap greatly.", "Where empty 5f levels set the gap, that in r²SCAN can be far narrower than a hybrid functional's, and we haven't tested it against measurement.", "With spin–orbit coupling a gap in r²SCAN is usually too narrow, so it needn't be nearer the real one than the gap without.", "The ground state's values with spin–orbit coupling are our DFT code's without it, plus the changes that VASP finds in r²SCAN, since our DFT code can't add it with our PAW files that hold 4f electrons in the core."], "caution": "The crystal's structure or ground state is in some doubt; see the notes after the results.", "values": {"mean_charges_e": {"Tb": 2.28, "Pa": 3.12, "Ge": 2.47, "O": -1.29}, "mean_basin_volumes_Å3": {"Tb": 13.0, "Pa": 14.8, "Ge": 8.0, "O": 14.4}}, "structure": {"cell": {"a": 7.039, "c": 6.414}, "sites": [["Tb", "2a", 0, 0, 0], ["Pa", "2c", 0, 0.5, 0.25], ["Ge", "2b", 0, 0, 0.5], ["Ge", "2d", 0, 0.5, 0.75], ["O", "8i", 0.1882, 0, 0.6788], ["O", "8i", 0.319, 0, 0.063]], "relaxed_in": "r²SCAN", "starting_structure": "a calculated one from the Alexandria database"}, "ground_state": {"method": "r²SCAN", "program": "our DFT code", "energy_above_hull_meV_per_atom": 23, "magnetic_order_without_4f_moments": "none"}, "notes_on_the_results": {"notes": ["The remaining notes are on the crystal's structure and ground state.", "The ground state's band edges weren't searched for again with spin–orbit coupling, so its gap with that may be too wide."]}, "run_times": {"this_property": ["Our DFT code, r²SCAN single point with Bader charges (12 atoms, 256 k-points): 26 s on 4 vCPUs (Intel Xeon)."]}}